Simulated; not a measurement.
{"formula": "SrPd8Ga4", "space_group": "I4/mmm", "property": "plasma frequency and Fermi velocity", "method": {"name": "r²SCAN", "program": "The DFT code and BoltzTraP2 26.3.1", "known_error": "In our tests on 28 metals, its plasma frequencies missed the measured ones by 13% in the median and were mostly too high, most of all in the magnets Fe and FeSn, at 1.7 and 2.6 times the measured."}, "notes": ["BoltzTraP2 interpolated the bands from 1765 irreducible k-points. The sums over the Fermi surface are at 300 K, without spin–orbit coupling. The plasma frequency is Drude's, unscreened. All electrons are taken to have one mean free path λ, which isn't calculated. Correlations that make electrons heavier are left out."], "values": {"plasma_frequency_eV": 4.2, "rms_fermi_velocity_1e5_m_per_s": 5.84, "resistivity_times_mean_free_path_1e-16_ohm_m2": 17.1, "lowest_plasma_frequency_eV": 4.15, "highest_plasma_frequency_eV": 4.22, "resistivity_times_mean_free_path_along_best_axis_1e-16_ohm_m2": 16.7, "resistivity_times_mean_free_path_along_worst_axis_1e-16_ohm_m2": 17.4}, "structure": {"cell": {"a": 8.851, "c": 5.338}, "sites": [["Sr", "2a", 0, 0, 0], ["Pd", "8i", 0.3423, 0, 0], ["Pd", "8j", 0.2745, 0.5, 0], ["Ga", "8f", 0.25, 0.25, 0.25]], "relaxed_in": "r²SCAN", "starting_structure": "a calculated one from the Alexandria database"}, "ground_state": {"method": "r²SCAN", "program": "dft", "energy_above_hull_meV_per_atom": 76, "magnetic_order": "none"}, "notes_on_the_results": {"notes": ["The plasma frequency is 4.22 eV in the ab plane and 4.15 along c, with a root mean square of 4.20. On their own k-mesh, these sums have 0.32 states per eV and atom at the Fermi level.", "The resistivity times λ is 17.4 × 10⁻¹⁶ Ω m² in the ab plane and 16.7 along c, with a harmonic mean of 17.1."]}, "run_times": {"this_property": ["r²SCAN single point with band energies (13 atoms, 256 k-points, bands at 46 k-points): 38 s on 4 vCPUs (Intel Xeon).", "r²SCAN single point with band energies, 10 runs (13 atoms, 256 k-points): from 18 s (bands at 120 k-points) to 64 s (bands at 320 k-points) on 16 vCPUs (Intel Xeon), summing to 6.0 min.", "BoltzTraP2, band interpolation and Boltzmann transport, 5 runs (13 atoms): from 3 s (6 bands, 46 irreducible k-points) to 33 s (8 bands, 1,765 irreducible k-points) on 4 vCPUs, summing to 59 s.", "Together these used 1.7 vCPU-hours."]}}